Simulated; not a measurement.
{"formula": "ThFe4P12", "space_group": "Im-3", "property": "effective masses", "method": {"name": "r²SCAN without spin–orbit coupling or phonons, as the bare bands' conductivity masses, averaged over each edge's carriers at 300 K", "program": "The DFT code and BoltzTraP2 26.3.1", "known_error": "We have no test on the bands of thorium, whose masses depend strongly on the functional."}, "notes": ["The distance to the next band is the least at one k-point, among the states within 0.1 eV of the edge.", "In reality an actinide's 5f bands are much changed by spin–orbit coupling and by correlation, which are left out, so the figures for any edge that is made of them are only a rough guide.", "Coordinates of k are in the reciprocal axes of the conventional cell."], "caution": "Some of these results are doubtful; see the notes after them.", "structure": {"cell": {"a": 7.781}, "sites": [["Th", "2a", 0, 0, 0], ["Fe", "8c", 0.25, 0.25, 0.25], ["P", "24g", 0, 0.1517, 0.3516]], "relaxed_in": "r²SCAN", "starting_structure": "a measured one from the Crystallography Open Database"}, "values": {"electron_mass_mₑ": 1.5, "electron_density_of_states_mass_mₑ": 3.9, "effective_density_of_conduction_states_at_300_K_per_cm3": 2e+20, "conduction_bottom_at": "Γ", "distance_to_the_next_conduction_band_eV": 0.0, "hole_mass_mₑ": 0.33, "hole_density_of_states_mass_mₑ": 0.32, "effective_density_of_valence_states_at_300_K_per_cm3": 4.4e+18, "valence_top_at": "Γ", "distance_to_the_next_valence_band_eV": 0.21}, "ground_state": {"method": "r²SCAN", "program": "dft", "energy_above_hull_meV_per_atom": 0, "magnetic_order": "none"}, "notes_on_the_results": {"notes": ["Two bands meet at the conduction bottom.", "HSE06 puts the conduction bottom near k = (0.5, 0, 0), so the electrons' masses may differ from these.", "The remaining notes are on the crystal's structure and ground state.", "At its size, the gap in r²SCAN is typically 20 to 40% too narrow, by our tests, and can be under half the real one."]}, "run_times": {"this_property": ["r²SCAN single point with band energies (17 atoms, 5×5×5 k-mesh, bands at 18 k-points): 16 s on 4 vCPUs (AMD EPYC).", "r²SCAN single point with band energies, 5 runs (17 atoms, 5×5×5 k-mesh): from 10 s (bands at 126 k-points) to 16 s (bands at 320 k-points) on 16 vCPUs (AMD EPYC), summing to 64 s.", "BoltzTraP2, band interpolation and Boltzmann transport (17 atoms, 5 bands, 479 irreducible k-points): 11 s on 4 vCPUs (AMD EPYC).", "Together these used 19 vCPU-minutes."]}}